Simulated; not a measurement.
{"series": "The ions of Hf(OH)X2, in the gas", "what_changes": "the ligand X", "about": "These values are gathered from the members' own records, and the series may have further members that aren't given here. A pair of members is compared in the methods that have both. The methods disagree on it if two put it in opposite orders, each by more than any stated margin, and it's otherwise too close to tell if one is within that margin. Signs are counted likewise. A percentage is null where the mean size is within the margin. Agreement between methods doesn't show that they're right.", "quantities": [{"quantity": "the vertical ionisation energy, in eV", "methods_and_checks": ["Single points in PySCF, in a triple-zeta basis with diffuse functions (quadruple zeta for CCSD(T)), on ωB97X-D3(BJ) structures, with a shared spin–orbit shift and, unless the value is vertical, zero-point energy. A member may never have been made. The check that follows covers only the members that are marked as within it. On 24 measured vertical ionisation energies of transition metals' compounds (d⁰ and d¹⁰ halides and oxides, metallocenes and two carbonyls), ωB97M-V is off by a mean of 0.22 eV (2.3%), which passes the limit of 5% that was set beforehand, as do its trends."], "members": [{"member": "HfCp2(OH) (X = Cp)", "ωB97M-V": 5.53, "PBE0-D3(BJ)": 5.57, "r²SCAN-D4": 5.67, "B2GP-PLYP-D3(BJ)": 5.51}, {"member": "HfF2(OH) (X = F)", "ωB97M-V": 7.71, "PBE0-D3(BJ)": 7.82, "r²SCAN-D4": 7.87, "B2GP-PLYP-D3(BJ)": 7.75, "CCSD(T)": 7.71}, {"member": "HfCl2(OH) (X = Cl)", "ωB97M-V": 7.58, "PBE0-D3(BJ)": 7.64, "r²SCAN-D4": 7.69, "B2GP-PLYP-D3(BJ)": 7.58, "CCSD(T)": 7.58}, {"member": "Hf(NMe2)2(OH) (X = NMe2, dimethylamido)", "ωB97M-V": 5.77, "PBE0-D3(BJ)": 5.81, "r²SCAN-D4": 5.87, "B2GP-PLYP-D3(BJ)": 5.72}], "agreement": {"margin": 0.05, "all methods": {"on_each_member's_sign": {"agree": 4, "disagree": 0}, "on_each_pair's_order": {"agree": 6, "disagree": 0}}, "PBE0-D3(BJ) against ωB97M-V": {"on_each_member's_sign": {"agree": 4, "disagree": 0}, "on_each_pair's_order": {"agree": 6, "disagree": 0}, "mean_difference": 0.0625, "mean_absolute_difference_as_percent_of_the_mean_size": 0.9, "mean_absolute_difference_in_changes_between_members_as_percent_of_their_mean_size": 2.8}, "r²SCAN-D4 against ωB97M-V": {"on_each_member's_sign": {"agree": 4, "disagree": 0}, "on_each_pair's_order": {"agree": 6, "disagree": 0}, "mean_difference": 0.128, "mean_absolute_difference_as_percent_of_the_mean_size": 1.9, "mean_absolute_difference_in_changes_between_members_as_percent_of_their_mean_size": 2.5}, "B2GP-PLYP-D3(BJ) against ωB97M-V": {"on_each_member's_sign": {"agree": 4, "disagree": 0}, "on_each_pair's_order": {"agree": 6, "disagree": 0}, "mean_difference": -0.0075, "mean_absolute_difference_as_percent_of_the_mean_size": 0.4, "mean_absolute_difference_in_changes_between_members_as_percent_of_their_mean_size": 3.5}, "CCSD(T) against ωB97M-V": {"on_each_member's_sign": {"agree": 2, "disagree": 0}, "on_each_pair's_order": {"agree": 1, "disagree": 0}, "mean_difference": 0.0, "mean_absolute_difference_as_percent_of_the_mean_size": 0.0, "mean_absolute_difference_in_changes_between_members_as_percent_of_their_mean_size": 0.0}}}, {"quantity": "the adiabatic ionisation energy, in eV", "methods_and_checks": ["Single points in PySCF, in a triple-zeta basis with diffuse functions (quadruple zeta for CCSD(T)), on ωB97X-D3(BJ) structures, with a shared spin–orbit shift and, unless the value is vertical, zero-point energy. A member may never have been made. Each ion has the lowest form that any start reached. Other isomers weren't searched for, and may lie lower. The check that follows covers only the members that are marked as within it. On 23 measured adiabatic ionisation energies of transition metals' compounds (small oxides, carbonyls, Cp compounds and three monofluorides), ωB97M-V is off by a mean of 0.22 eV (2.9%), which passes the limit of 5% that was set beforehand, as do its trends."], "members": [{"member": "HfCp2(OH) (X = Cp)", "ωB97M-V": 5.46, "PBE0-D3(BJ)": 5.51, "r²SCAN-D4": 5.61, "B2GP-PLYP-D3(BJ)": 5.46}, {"member": "HfF2(OH) (X = F)", "ωB97M-V": 7.4, "PBE0-D3(BJ)": 7.45, "r²SCAN-D4": 7.46, "B2GP-PLYP-D3(BJ)": 7.46, "CCSD(T)": 7.45}, {"member": "HfCl2(OH) (X = Cl)", "ωB97M-V": 7.33, "PBE0-D3(BJ)": 7.33, "r²SCAN-D4": 7.36, "B2GP-PLYP-D3(BJ)": 7.34, "CCSD(T)": 7.37}, {"member": "Hf(NMe2)2(OH) (X = NMe2, dimethylamido)", "ωB97M-V": 5.55, "PBE0-D3(BJ)": 5.57, "r²SCAN-D4": 5.59, "B2GP-PLYP-D3(BJ)": 5.51}], "agreement": {"margin": 0.05, "all methods": {"on_each_member's_sign": {"agree": 4, "disagree": 0}, "on_each_pair's_order": {"agree": 5, "disagree": 0, "too_close_to_tell": 1}}, "PBE0-D3(BJ) against ωB97M-V": {"on_each_member's_sign": {"agree": 4, "disagree": 0}, "on_each_pair's_order": {"agree": 6, "disagree": 0}, "mean_difference": 0.03, "mean_absolute_difference_as_percent_of_the_mean_size": 0.5, "mean_absolute_difference_in_changes_between_members_as_percent_of_their_mean_size": 2.4}, "r²SCAN-D4 against ωB97M-V": {"on_each_member's_sign": {"agree": 4, "disagree": 0}, "on_each_pair's_order": {"agree": 5, "disagree": 0, "too_close_to_tell": 1}, "mean_difference": 0.07, "mean_absolute_difference_as_percent_of_the_mean_size": 1.1, "mean_absolute_difference_in_changes_between_members_as_percent_of_their_mean_size": 5.0}, "B2GP-PLYP-D3(BJ) against ωB97M-V": {"on_each_member's_sign": {"agree": 4, "disagree": 0}, "on_each_pair's_order": {"agree": 5, "disagree": 0, "too_close_to_tell": 1}, "mean_difference": 0.0075, "mean_absolute_difference_as_percent_of_the_mean_size": 0.4, "mean_absolute_difference_in_changes_between_members_as_percent_of_their_mean_size": 4.1}, "CCSD(T) against ωB97M-V": {"on_each_member's_sign": {"agree": 2, "disagree": 0}, "on_each_pair's_order": {"agree": 1, "disagree": 0}, "mean_difference": 0.045, "mean_absolute_difference_as_percent_of_the_mean_size": 0.6, "mean_absolute_difference_in_changes_between_members_as_percent_of_their_mean_size": 14.3}}}, {"quantity": "the adiabatic electron affinity, in eV", "methods_and_checks": ["Single points in PySCF, in a triple-zeta basis with diffuse functions (quadruple zeta for CCSD(T)), on ωB97X-D3(BJ) structures, with a shared spin–orbit shift and, unless the value is vertical, zero-point energy. A member may never have been made. Each ion has the lowest form that any start reached. Other isomers weren't searched for, and may lie lower. The check that follows covers only the members that are marked as within it. On 36 measured adiabatic electron affinities of transition metals' compounds (mostly oxides and carbonyls, with only two halides), ωB97M-V is off by a mean of 0.20 eV (9.8%), which passes the limit of 12% that was set beforehand, as do its trends."], "members": [{"member": "HfCp2(OH) (X = Cp)", "note": "In ωB97M-V the anion lies above the neutral and a free electron, so it's at best metastable. HfCp2(OH)⁻ holds its electron so weakly that more diffuse functions might bind it markedly more.", "ωB97M-V": -0.05, "PBE0-D3(BJ)": -0.02, "r²SCAN-D4": 0.02, "B2GP-PLYP-D3(BJ)": 0.08}, {"member": "HfF2(OH) (X = F)", "ωB97M-V": 0.94, "PBE0-D3(BJ)": 0.86, "r²SCAN-D4": 0.77, "B2GP-PLYP-D3(BJ)": 0.95, "CCSD(T)": 1.04}, {"member": "HfCl2(OH) (X = Cl)", "ωB97M-V": 1.05, "PBE0-D3(BJ)": 0.96, "r²SCAN-D4": 0.88, "B2GP-PLYP-D3(BJ)": 1.06, "CCSD(T)": 1.17}, {"member": "Hf(NMe2)2(OH) (X = NMe2, dimethylamido)", "ωB97M-V": 0.26, "PBE0-D3(BJ)": 0.22, "r²SCAN-D4": 0.18, "B2GP-PLYP-D3(BJ)": 0.3}], "agreement": {"margin": 0.05, "all methods": {"on_each_member's_sign": {"agree": 3, "disagree": 0, "too_close_to_tell": 1}, "on_each_pair's_order": {"agree": 6, "disagree": 0}}, "PBE0-D3(BJ) against ωB97M-V": {"on_each_member's_sign": {"agree": 3, "disagree": 0, "too_close_to_tell": 1}, "on_each_pair's_order": {"agree": 6, "disagree": 0}, "mean_difference": -0.045, "mean_absolute_difference_as_percent_of_the_mean_size": 10.4, "mean_absolute_difference_in_changes_between_members_as_percent_of_their_mean_size": 10.1}, "r²SCAN-D4 against ωB97M-V": {"on_each_member's_sign": {"agree": 3, "disagree": 0, "too_close_to_tell": 1}, "on_each_pair's_order": {"agree": 6, "disagree": 0}, "mean_difference": -0.0875, "mean_absolute_difference_as_percent_of_the_mean_size": 21.3, "mean_absolute_difference_in_changes_between_members_as_percent_of_their_mean_size": 20.4}, "B2GP-PLYP-D3(BJ) against ωB97M-V": {"on_each_member's_sign": {"agree": 3, "disagree": 0, "too_close_to_tell": 1}, "on_each_pair's_order": {"agree": 6, "disagree": 0}, "mean_difference": 0.0475, "mean_absolute_difference_as_percent_of_the_mean_size": 8.3, "mean_absolute_difference_in_changes_between_members_as_percent_of_their_mean_size": 9.8}, "CCSD(T) against ωB97M-V": {"on_each_member's_sign": {"agree": 2, "disagree": 0}, "on_each_pair's_order": {"agree": 1, "disagree": 0}, "mean_difference": 0.11, "mean_absolute_difference_as_percent_of_the_mean_size": 11.1, "mean_absolute_difference_in_changes_between_members_as_percent_of_their_mean_size": 18.2}}}, {"quantity": "the peak of the total cross section for ionisation by electrons, in Å²", "methods_and_checks": ["The binary-encounter-Bethe (BEB) model, on PySCF's Hartree–Fock orbitals with its threshold moved to DFT's ionisation energy, or on G₀W₀'s levels from ωB97X-D3(BJ). Both have core potentials beyond Ne. On 1 measured peak cross section of a transition metal's compound, BEB on Hartree–Fock's levels is off by 0.30 Å² (2.0%), but that is too few to judge."], "members": [{"member": "HfCp2(OH) (X = Cp)", "BEB on Hartree–Fock's levels": 28.1, "BEB on G₀W₀'s levels": 32.1}, {"member": "HfF2(OH) (X = F)", "BEB on Hartree–Fock's levels": 7.4, "BEB on G₀W₀'s levels": 8.76}, {"member": "HfCl2(OH) (X = Cl)", "BEB on Hartree–Fock's levels": 12.0, "BEB on G₀W₀'s levels": 13.5}, {"member": "Hf(NMe2)2(OH) (X = NMe2, dimethylamido)", "BEB on Hartree–Fock's levels": 22.0, "BEB on G₀W₀'s levels": 25.3}], "agreement": {"BEB on G₀W₀'s levels against BEB on Hartree–Fock's levels": {"on_each_member's_sign": {"agree": 4, "disagree": 0}, "on_each_pair's_order": {"agree": 6, "disagree": 0}, "mean_difference": 2.54, "mean_absolute_difference_as_percent_of_the_mean_size": 14.6, "mean_absolute_difference_in_changes_between_members_as_percent_of_their_mean_size": 13.5}}}, {"quantity": "the mean static electronic polarisability, in Å³", "methods_and_checks": ["ωB97M-V without its VV10 term, in PySCF, with all electrons in x2c-TZVPPall and diffuse functions. The polarisability is the electronic part alone, from the dipole in small static fields. The check that follows covers only the members that are marked as within it. On 16 measured polarisabilities (of hydrides, halides, three metallocenes and OsO4), ωB97M-V is off by a mean of 0.31 Å³ (3.6%), which passes the limit of 6% that was set beforehand, as do its trends."], "members": [{"member": "HfCp2(OH) (X = Cp)", "ωB97M-V": 21.5}, {"member": "HfF2(OH) (X = F)", "ωB97M-V": 7.67}, {"member": "HfCl2(OH) (X = Cl)", "ωB97M-V": 11.4}, {"member": "Hf(NMe2)2(OH) (X = NMe2, dimethylamido)", "ωB97M-V": 19.3}]}]}